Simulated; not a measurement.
{"formula": "Sr2MgPtO6", "space_group": "R-3", "property": "magnetic ordering temperature, exchange couplings and magnons", "method": {"name": "r²SCAN linear response, with a classical Monte Carlo", "program": "The DFT code and UppASD 6.0.2"}, "notes": ["These values belong to the calculated collinear order, which may well not be the real one, and another order would have others.", "The spins are turned slightly, with all the electrons free to relax, and the energy is mapped on E = −Σ J e·e over pairs of unit vectors, so a positive J favours parallel spins.", "The Curie–Weiss temperature is much rougher than an ordering temperature, and can have the wrong sign where couplings compete.", "A coupling's neighbours are the number of such pairs that an atom of its first site has, on average.", "The values leave out spin–orbit coupling.", "The remaining notes are on the crystal's structure and ground state.", "Without a U, r²SCAN can turn an insulating oxide or halide with moments into a metal.", "The magnetic orders were compared without spin–orbit coupling, which is strong on Pt, and can change which is lowest.", "r²SCAN can give a metal moments that are too large, or that the real one lacks, and can choose the wrong order."], "caution": "Some of these results are doubtful; see the notes after them.", "structure": {"cell": {"a": 5.608, "c": 13.559}, "sites": [["Sr", "6c", 0, 0, 0.25], ["Mg", "3a", 0, 0, 0], ["Pt", "3b", 0, 0, 0.5], ["O", "18f", 0.0088, 0.4626, 0.2485]], "relaxed_in": "r²SCAN", "starting_structure": "a calculated one from the Open Quantum Materials Database"}, "values": {"curie_temperature_K": 104, "mean_field_temperature_K": 181, "curie_weiss_temperature_K": 181, "model_keeps_the_order": true, "magnon_bandwidth_meV": 107, "mean_spins_with_what_they_induce_μB": {"Pt": 2.0}, "chief_couplings": [{"pair": "Pt–Pt", "distance_Å": 5.56, "neighbours": 6, "J_meV": 7.26}, {"pair": "Pt–Pt", "distance_Å": 5.61, "neighbours": 6, "J_meV": 5.89}, {"pair": "Pt–Pt", "distance_Å": 7.9, "neighbours": 6, "J_meV": -5.11}, {"pair": "Pt–Pt", "distance_Å": 9.6, "neighbours": 6, "J_meV": -0.26}, {"pair": "Pt–Pt", "distance_Å": 9.69, "neighbours": 6, "J_meV": -0.19}, {"pair": "Pt–Pt", "distance_Å": 9.69, "neighbours": 6, "J_meV": -0.06}, {"pair": "Pt–Pt", "distance_Å": 12.45, "neighbours": 12, "J_meV": 0.19}]}, "ground_state": {"method": "r²SCAN", "program": "dft", "energy_above_hull_meV_per_atom": 0, "magnetic_order": "ferromagnetic", "kind_of_order_is_decided_in_this_method": false}, "notes_on_the_results": {"notes": ["An oxide or a halide without a gap is often a false metal, whose couplings can be far from the real crystal's.", "In this calculation it is a metal. The moment on O (0.20 μB) counts as induced, and not as a spin. Induced moments are by Hirshfeld's partitioning.", "All of one atom's couplings add up to: Pt +46.9 meV. The model fades them out between 12 and 24 Å, and each sum is of the faded ones, though the chief couplings are given whole.", "In the model this order is stable against every small turn, so no spiral, canting or other order lies lower.", "Couplings that oppose this order cancel 44% of those that favour it. The Monte Carlo's figure is sensitive to errors in that share.", "The magnons are from linear spin-wave theory without anisotropy, and the stiffness D of ħω = Dq² is 108 meV Å², the geometric mean of three principal values that run from 100 to 120. That is an exchange stiffness A of 0.70 pJ/m. But the long waves depend too much on distant couplings for that to be given as a value. The higher magnons would be broadened by the electrons' spin flips.", "The response is on a k-mesh of 729 points, with a smearing of 0.1 eV.", "A metal's distant couplings converge slowly. In our test on 142 metals of up to 16 atoms, by the force theorem, a k-mesh 1.5 times as fine, with the couplings faded out by 36 Å, changed the mean-field temperature by a median 1%. It changed those stiffnesses and magnon speeds that we would give as values by a median 3%, and one in ten by over 14%, and it reversed the order's stability against small turns in 9 of the metals.", "The remaining notes are on the crystal's structure and ground state.", "The magnetic order is undecided, since the lowest states are too close to rank with confidence.", "By the formula's charges, its Pt has four 5d electrons, and in an octahedron spin–orbit coupling usually leaves such an ion with no moment (J = 0). So the real crystal may well have no moments on Pt, and no order of them. In our tests K₂OsBr₆ and Ba₂YIrO₆ kept their moments even with the coupling, though both are really non-magnetic (Warzanowski et al., doi:10.1103/PhysRevB.108.125120, 2023; and Hammerath et al., arXiv:1707.06027, 2017)."]}, "run_times": {"this_property": ["r²SCAN single point (10 atoms, 5×5×5 k-mesh, spin-polarised, light settings): 8 s on 4 vCPUs (AMD EPYC).", "r²SCAN single point with exchange couplings (10 atoms, 9×9×9 k-mesh, spin-polarised): 5.9 min on 8 vCPUs (Intel Xeon).", "UppASD, classical Heisenberg Monte Carlo temperature scan with the model's ground state and spin waves (1 spin and 229 couplings per cell, supercells of some thousands of spins): 3.5 min on 2 vCPUs (Intel Xeon).", "Together these used 55 vCPU-minutes."]}}